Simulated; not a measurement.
{"property": "capture of carriers at a defect's level", "host": "α-Al₂O₃", "formula": "Al2O3", "space_group": "R-3c", "defect": "a vacancy of O", "symbol": "v_O", "level": "(-1/-2)", "series": ["Capture at the levels of v_O in α-Al₂O₃", "Capture at the (-1/-2) level of v_O in α-Al₂O₃, alone and with a neighbouring defect", "Capture at the (-1/-2) level of defects on a site of O in α-Al₂O₃", "Capture at the (-1/-2) level of a vacancy on an anion's site, in several hosts"], "method": "Every value is calculated by DFT, and not measured, in our plane-wave PAW DFT code. Each is under its method's name: the screened hybrid HSE06; DD-r²SCAN, which is r²SCAN with a share of 1/ε∞ = 0.322 of unscreened exact exchange; the middle-range hybrid HISS; or plain r²SCAN, whose gap is too narrow. The cell has 190 sites, on r²SCAN's lattice, with one mean-value k-point and smooth cutoffs centred on 510 eV (HSE06 and HISS) and 540 eV (DD-r²SCAN and r²SCAN). Each charge's start came from a search of many sites, shapes and spins in r²SCAN and HSE06, on an earlier build. HSE06 relaxed those starts. To find two states that a downhill path joins, one charge's structure is then given the other charge and relaxed. Each method relaxed both states at those spins, and followed each along the line through the minima, with closed shells kept unpolarised. Lower electronic states were searched for at both minima's structures, and not at the other points. The points take a looser SCF tolerance than the default, which moved a test's energy by under 0.2 meV. Where the carrier leaves its orbital on the defect, the difference of the two curves is extended as a straight line. Levels have Kumagai and Oba's correction (Phys. Rev. B 89, 195205), and count from that method's own band edges. The ions beyond the cell are added, as a second vibration that a point charge displaces, to the relaxation energies, Huang–Rhys factors, light, barriers and cross-sections. Cross-sections follow Alkauskas, Yan and Van de Walle (Phys. Rev. B 90, 075202), on each method's anharmonic curves. All take HSE06's electron–phonon coupling with the bands within 26 meV of the edge, uncorrected for the cell's charge, and a point charge's Sommerfeld factor at HSE06's harmonic mean mass. That analysis is by our own code. There is no spin–orbit coupling, dispersion term, vibrational entropy or narrowing of the gap by vibrations.", "lab_check": {"result": "This kind missed most of the marks that were set before it was compared with measurements. Only its levels passed. The figures are HSE06's, mostly for Si, Ge and GaN, and no gate oxide or silicon nitride was checked.", "levels": "Passed in HSE06 and DD-r²SCAN, and missed in the other two. 55 of 57 were found, and missed by 0.13 eV on average (10% of the gap), and by up to 0.67. DD-r²SCAN's missed by 0.13, HISS's by 0.18 and r²SCAN's by 0.28. Differences within a host missed by 0.14 eV, which is 90% of their mean size, though those over 0.2 eV had the right sign in 93% of pairs. The only three in oxides (Ga₂O₃ and ZnO) were all about 0.4 eV too shallow (34 to 71% of their depth). HSE06's gaps of GaN and AlN are 8% too narrow, and the other hybrids' 5 to 16% too wide. Oxides' gaps may be further off.", "relaxation_energies": "Missed. 20 were too large by 0.17 eV on average (53% of the measured mean), as an offset and not a factor, and the other hybrids' were larger still. In GaN about 0.07 eV of that comes from how the measured ones are defined. Changes within a host were good to 28%, and those over 0.1 eV had the right sign in 96% of pairs. Ten phonon energies were 37% too low, largely as they leave out the ions beyond the cell.", "light": "Missed. All 16 energies were too low, by 0.45 eV on average (17%; DD-r²SCAN's missed by 12% and HISS's by 11%) and by up to 1.3 in ZnO, though changes over 0.2 eV within a host all had the right sign. Ten widths in GaN were within 11% on average, but their order was unreliable.", "cross_sections": "Missed badly. 30 of 44 got a value. The 16 that release under three times their relaxation energy were off by a median factor of 10, and by up to 10⁵. The other 14 were off by a median factor of about 6,000, and by up to 10¹⁰ or more, nearly all too low, as were all 7 at attractive centres.", "barriers": "Missed. The cross-sections' own had a value for only 11, which missed by 0.02 eV on average, or as much as their size. Of the 16 classical barriers on the curves, 8 were under 0.1 eV, and the rest were 0.12 to 2.3 eV. So a high barrier or a small cross-section here doesn't show that the real capture is slow."}, "known_error": "A random sample, of 69 levels of 25 defects, was repeated in HSE06 in a cell about twice as large, at one k-point. In gaps over 2 eV the levels moved by 0.3% of the gap on average, the relaxation energies by 1.5% of their mean and the barriers by 5% of theirs. In narrower gaps those were 1.3%, 7% and 27%, the last mostly in a few cases. Cross-sections typically moved under twofold, but at worst by over 10⁵ (in Ge). By the later, fuller set of those repeats, about one in nine distances between the minima, and one in seven Huang–Rhys factors, moved by 10% or more. Searching 26 crossings in all coordinates changed their barriers by about 20% of their mean, and lowered 5 by over 0.1 eV. In a small cell, VASP's HSE06 repeated 172 sums of the two relaxation energies to 0.3% of their mean in the wider gaps, and to 0.5% in the narrower. In one more it ended in another electronic state, and was 55% higher. A barrier that rests on an extended curve is rough. Searching 61 defects again, with three times the random moves, found a lower state at 7 of their 183 stable charges (4%).", "definitions": "Q is the mass-weighted distance along the straight line from the higher charge's minimum (x = 0) to the lower's (x = 1). A charge's relaxation energy is its energy at the other's structure above its own minimum. Its phonon energy is from the cell's curvature along Q about that minimum, and its Huang–Rhys factor counts the phonons in its relaxation. A barrier on the curves is the least classical energy at which the two states meet, with the carrier at its band's edge. Tunnelling or a crossing off the line can make a real activation energy far lower, and a repulsive centre's field adds to it. Marcus's is (released − λ)²/4λ, for the mean relaxation energy λ, where the two are within twofold. A capture is inverted if it releases more than the final charge's relaxation energy. Light's energies are vertical ones, between the level and that band's edge. They're given where they lie in the gap and both charges keep the carrier on the defect, and don't show that it glows. A width is at half height, for a Gaussian. It takes one vibration along the line for all those in the cell, and so is narrower than they would give wherever soft and stiff ones both take part. A cross-section is for direct capture by many phonons alone, into one final structure, and is the coefficient over √(3kT/m), with the density-of-states mass. It leaves out capture through excited or hydrogen-like states, other vibrations, Auger capture and light, so a real one can be far larger. The carrier is taken to be in its band, though many oxides trap holes by themselves. A host's atom between the sites, with an empty site beside it, has sometimes just swung aside by about 1 Å, with its bonds whole. A small v is a vacancy.", "notes_with_values_in_HSE06_unless_they_name_another_method": ["Some of these results are doubtful; see the notes after them."], "band_gap_eV": {"HSE06": 8.11, "DD-r²SCAN": 10.15, "HISS": 9.45, "r²SCAN": 7.15}, "level_above_valence_band_eV": {"HSE06": 7.83, "DD-r²SCAN": 9.11, "HISS": 8.62, "r²SCAN": 7.17}, "distance_between_the_minima_u½Å": {"HSE06": 2.04, "DD-r²SCAN": 2.22, "HISS": 2.13, "r²SCAN": 2.07}, "longest_move_of_an_atom_Å": {"HSE06": 0.26, "DD-r²SCAN": 0.29, "HISS": 0.28, "r²SCAN": 0.26}, "part_of_each_relaxation_energy_from_ions_beyond_the_cell_eV": 0.39, "states": [{"charge": -1, "net_spin_μB": 1, "structure_in_HSE06": "A 4-fold site of O is empty. Of the host's other atoms, these have drawn together: Al–Al from 3.22 to 2.68 Å. Of the host's other atoms, these have drawn apart: Al–O from 1.97 to 2.63 Å.", "relaxation_energy_eV": {"HSE06": 1.48, "DD-r²SCAN": 1.6, "HISS": 1.6, "r²SCAN": 1.46}, "phonon_energy_meV": {"HSE06": 46, "DD-r²SCAN": 46, "HISS": 48, "r²SCAN": 45}, "Huang_Rhys_factor": {"HSE06": 27.0, "DD-r²SCAN": 30.0, "HISS": 29.0, "r²SCAN": 27.0}}, {"charge": -2, "net_spin_μB": 0, "structure_in_HSE06": "A 4-fold site of O is empty. Of the host's other atoms, these have drawn together: Al–Al from 3.50 to 2.71 Å and Al–Al from 3.22 to 2.48 Å. Of the host's other atoms, these have drawn apart: Al–O from 1.97 to 2.91 Å and Al–O from 1.97 to 2.61 Å.", "relaxation_is_a_rough_one_from_an_extended_curve_in": "r²SCAN", "relaxation_energy_eV": {"HSE06": 1.32, "DD-r²SCAN": 1.53, "HISS": 1.54, "r²SCAN": 1.24}, "phonon_energy_meV": {"HSE06": 47, "DD-r²SCAN": 46, "HISS": 47, "r²SCAN": 46}, "Huang_Rhys_factor": {"HSE06": 23.0, "DD-r²SCAN": 28.0, "HISS": 28.0, "r²SCAN": 22.0}}], "electron_capture": {"reaction": "v_O(-1) + e⁻ → v_O(-2)", "centre": "repulsive", "energy_released_eV": {"HSE06": 0.28, "DD-r²SCAN": 1.04, "HISS": 0.83, "r²SCAN": -0.02}, "barrier_on_the_curves_eV": {"DD-r²SCAN": 0.05, "HISS": 0.09}, "Marcus's_barrier_eV": {"HSE06": 0.22, "DD-r²SCAN": 0.04, "HISS": 0.09, "r²SCAN": 0.35}, "absorbed_light_that_frees_the_carrier_eV": {"HSE06": 1.76, "DD-r²SCAN": 2.64, "HISS": 2.42, "r²SCAN": 1.44}, "direct_multiphonon_cross_section_at_300_K_cm²": {"HSE06": 5.9e-22, "DD-r²SCAN": 6.1e-19, "HISS": 1.2e-19, "r²SCAN": 3.3e-24}, "its_range_among_the_hybrids_in_decades": 3.0, "in_HSE06": {"coupling_eV_per_u½Å": 0.0068, "coupling_taken_at": "v_O(-2)", "Sommerfeld_factor_at_300_K": 0.011, "coefficient_at_300_K_cm³_per_s": 1.1e-14, "cross_section_cm²": {"150 K": 1e-23, "450 K": 6.2e-21}, "its_activation_energy_near_300_K_eV": 0.16}}, "hole_capture": {"reaction": "v_O(-2) + h⁺ → v_O(-1)", "centre": "attractive", "energy_released_eV": {"HSE06": 7.83, "DD-r²SCAN": 9.11, "HISS": 8.62, "r²SCAN": 7.17}, "barrier_on_the_curves_eV": {"HSE06": "over 2.5", "DD-r²SCAN": "over 2.5", "HISS": "over 2.5", "r²SCAN": "over 2.5"}, "Marcus's_barrier_eV": {"HSE06": "over 2.5", "DD-r²SCAN": "over 2.5", "HISS": "over 2.5", "r²SCAN": "over 2.5"}, "emitted_light_eV": {"HSE06": 6.35, "DD-r²SCAN": 7.51, "HISS": 7.02, "r²SCAN": 5.71}, "its_width_at_0_K_eV": {"HSE06": 0.71, "DD-r²SCAN": 0.73, "HISS": 0.73, "r²SCAN": 0.71}, "doubts_on_the_cross_section": "In HSE06 the capture releases over three times its relaxation energy, where one vibration gives far too little, and other routes usually take over. An attractive centre often captures much faster through its hydrogen-like states.", "direct_multiphonon_cross_section_at_300_K_cm²": {"HSE06": "under 1e-24", "DD-r²SCAN": "under 1e-24", "HISS": "under 1e-24", "r²SCAN": "under 1e-24"}, "in_HSE06": {"coupling_eV_per_u½Å": 0.006, "coupling_taken_at": "v_O(-1)", "Sommerfeld_factor_at_300_K": 31.0}}, "agreement_between_methods": {"the_level_lies": {"in the gap's upper half": "HSE06, DD-r²SCAN and HISS", "outside the gap": "r²SCAN"}, "the_lower_barrier_on_the_curves_is": {"the electron's": "HSE06, DD-r²SCAN, HISS and r²SCAN"}, "the_electron's_capture_is": {"not inverted": "HSE06, DD-r²SCAN, HISS and r²SCAN"}, "the_hole's_capture_is": {"inverted": "HSE06, DD-r²SCAN, HISS and r²SCAN"}, "range_of_λ_among_the_hybrids_as_percent_of_its_mean": 11}, "atoms_in_HSE06": {"orbital_that_takes_the_carrier": "By Löwdin's projections at x = 0.5 and one k-point, which can make like atoms differ, it has 24% on Al1 (mostly p), 23% on Al2 (mostly s) and 17% on Al4 (mostly p), and 2% on the half of the atoms that is furthest from the defect.", "bonds_and_near_distances_that_change_most_Å_from_-1_to_-2": ["Al1–O4 2.322 → 2.607", "Al1–Al3 2.957 → 2.715", "Al1–Al2 2.684 → 2.477", "Al1–O5 1.963 → 2.164", "O1–Al4 2.049 → 2.173", "O6–Al2 2.042 → 2.142", "Al1–Al4 2.572 → 2.483", "Al4–O3 1.903 → 1.988", "Al3–O2 1.999 → 2.069"], "shortest_distances_between_a_vacancy's_neighbours_Å": ["Al–Al 2.57 → 2.48 (2.79 in the perfect crystal)", "Al–Al 2.68 → 2.48 (3.22 in the perfect crystal)", "Al–Al 2.64 → 2.59 (2.65 in the perfect crystal)", "Al–Al 2.79 → 2.79 (2.79 in the perfect crystal)", "Al–Al 2.96 → 2.71 (3.50 in the perfect crystal)", "Al–Al 3.61 → 3.70 (3.50 in the perfect crystal)"], "columns": "atom | place at x = 0, in Å from the defect's middle | move to x = 1, in Å | moments at x = 0 and 1, in μB", "nearest_atoms": ["Al1 | -1.22 -0.17 0.47 | 0.20 -0.08 -0.14 | 0.21 0.00", "Al2 | 0.69 -1.52 -0.84 | 0.01 -0.07 0.00 | 0.19 0.00", "Al3 | 0.73 1.24 -1.26 | 0.00 -0.06 0.06 | 0.04 0.00", "Al4 | 0.67 1.33 1.38 | -0.11 0.03 0.00 | 0.17 0.00", "O1 | 2.19 1.27 0.00 | 0.03 0.00 -0.02 | 0.02 0.00", "O2 | 0.01 2.64 -0.02 | 0.01 0.10 -0.01 | 0.05 0.00", "O3 | 1.66 -0.10 2.17 | 0.01 0.00 0.00 | 0.01 0.00", "O4 | -0.91 1.24 2.30 | 0.01 0.07 0.13 | 0.06 0.00", "O5 | -2.51 1.23 -0.01 | -0.03 0.02 -0.02 | 0.01 0.00", "O6 | -0.76 -1.56 -2.28 | -0.03 -0.06 -0.10 | 0.04 0.00"]}, "curves_in_HSE06": {"columns": "x | Q in u½Å | the cell's energy in eV above its own minimum, of v_O(-1) | of v_O(-2). Brackets mark a point that the curve leaves out, as one charge's electrons are changing their state there or before it, and a dash one that wasn't obtained.", "points": ["-2.45 | -5.01 | (3.987) | –", "-1.30 | -2.66 | (1.041) | (2.126)", "-0.76 | -1.55 | 0.560 | (1.747)", "-0.36 | -0.74 | 0.137 | (1.390)", "0.00 | 0.00 | 0.000 | 0.926", "0.25 | 0.51 | 0.067 | 0.571", "0.50 | 1.02 | 0.270 | 0.267", "0.75 | 1.53 | 0.608 | 0.069", "1.00 | 2.04 | 1.081 | 0.000", "1.36 | 2.78 | 1.996 | 0.147", "1.72 | 3.52 | 3.205 | 0.607", "2.09 | 4.28 | 4.726 | 1.406", "2.48 | 5.06 | 6.625 | 2.607"]}, "host_crystal": {"primitive_cell_Å": ["-4.7596 0.0000 0.0000", "2.3798 -4.1219 0.0000", "-2.3798 1.3740 4.3321"], "supercell_matrix": [[-2, -3, -1], [0, 2, -1], [3, 0, -1]], "nearest_image_Å": 12.7, "means_over_directions_in_r²SCAN": {"optical_permittivity": 3.1, "static_permittivity": 10.1, "mean_longitudinal_optical_phonon_meV": 108}, "masses_of_one_band_and_valley_in_HSE06": {"electron": {"density_of_states": 0.38, "harmonic_mean": 0.38}, "hole": {"density_of_states": 2.1, "harmonic_mean": 0.9}}}, "notes_on_the_results": {"notes_with_values_in_HSE06_unless_they_name_another_method": ["v_O(-1) is never the lowest charge (a negative U), by at least 0.04 eV: 0 and -2 are equal at 7.87 eV from the valence band's edge.", "At the other charge's structure v_O(-2) has a lower electronic state than the one whose values are given: by 0.05 eV in DD-r²SCAN (net spin 0 μB).", "In r²SCAN the level lies outside the gap, so one of the two charges would give up its carrier to a band."]}, "run_times": ["HSE06 relaxation and search for lower electronic states in our DFT code, 3 runs (189 atoms): 21 to 23 s each on one H200.", "HSE06 in our DFT code: both charges' relaxations, the points of both curves, and the searches for lower electronic states (189 atoms): 133 s on one H200.", "HSE06 relaxation of the perfect supercell, and band edges in the primitive cell, in our DFT code (190 atoms): 22 s on one H200.", "HSE06 electron–phonon couplings with the band edges in our DFT code (189 atoms): 97 s on one H200.", "DD-r²SCAN in our DFT code: both charges' relaxations, the points of both curves, and the searches for lower electronic states (189 atoms): 226 s on one H200.", "DD-r²SCAN relaxation of the perfect supercell, and band edges in the primitive cell, in our DFT code (190 atoms): 14 s on one H200.", "HISS in our DFT code: both charges' relaxations, the points of both curves, and the searches for lower electronic states (189 atoms): 251 s on one H200.", "HISS relaxation of the perfect supercell, and band edges in the primitive cell, in our DFT code (190 atoms): 28 s on one H200.", "r²SCAN in our DFT code: both charges' relaxations, the points of both curves, and the searches for lower electronic states (189 atoms): 591 s on 32 vCPUs (AMD EPYC).", "r²SCAN relaxation of the perfect supercell, and band edges in the primitive cell, in our DFT code (190 atoms): 12 s on 32 vCPUs (AMD EPYC)."]}